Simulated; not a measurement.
{"formula": "Ni2RuRh3", "space_group": "Fddd", "property": "orbital make-up of the electronic states", "method": {"name": "r²SCAN, with Löwdin's projections of the states", "program": "our DFT code", "known_error": "In our tests on 61 crystals, our DFT code and VASP agreed within 0.05 eV on a centre and 1 point on a share nine times in ten, but another choice of orbitals often changes a share by 10 to 60% of itself, and typically moves a centre by 0.1 eV, or by 0.3 for an early metal's d and 0.7 for a metal's p."}, "notes": ["Our DFT code projects the states on free atoms' orbitals, made orthogonal by Löwdin's method, and our own script averages over energy, so counts and shares are approximate.", "A shell's centre is the mean energy of the middle 80% of its filled states, over all its element's atoms, and its marks are the means around their 10% and 90% points. Its count includes its share of the bonds, so a formally empty shell has one too.", "Energies are from the Fermi level, and states are counted down to −12 eV. A shell may have gaps between its marks, so its centre is a mean and needn't be a level. Weight in a distant band can pull a mark far out, and the centre too.", "Densities of states are of both spins, and are converged to about 5%, except beside narrow peaks and in dips. Those at the Fermi level are averaged over about 0.1 eV, so beside a steep edge they take in its tail.", "The rest of the states lies in shells that aren't named, such as most elements' outer s, or in no orbital, as between the atoms. Most metals' empty p shells aren't projected on, so their neighbours' counts and shares take in part of that weight.", "The remaining notes are on the crystal's structure and ground state.", "r²SCAN can give a metal moments that are too large, or that the real one lacks, and can choose the wrong order."], "structure": {"origin_choice": 2, "cell": {"a": 5.234, "b": 7.469, "c": 15.667}, "sites": [["Ni", "16g", 0.125, 0.125, 0.4596], ["Ru", "8a", 0.125, 0.125, 0.125], ["Rh", "8b", 0.125, 0.125, 0.625], ["Rh", "16g", 0.125, 0.125, 0.2932]], "relaxed_in": "r²SCAN", "starting_structure": "a calculated one from the Alexandria database"}, "values": {"filled_shells": {"Ni 3d": {"electrons_per_atom": 8.7, "centre_eV": -2.07, "lower_mark_eV": -4.2, "upper_mark_eV": -0.6}, "Ru 4d": {"electrons_per_atom": 7.2, "centre_eV": -3.16, "lower_mark_eV": -5.6, "upper_mark_eV": -0.6}, "Rh 4d": {"electrons_per_atom": 8.2, "centre_eV": -3.26, "lower_mark_eV": -5.5, "upper_mark_eV": -0.8}}, "states_at_the_fermi_level_per_eV_per_atom": 1.16, "mean_states_per_eV_per_atom_in_ranges_from_the_fermi_level": {"−1.5 to 0 eV": 1.49, "−0.3 to 0 eV": 1.1, "0 to 0.3 eV": 1.27, "0 to 1.5 eV": 0.97}, "shares_at_the_fermi_level_percent": {"Rh 4d": 44, "Ni 3d": 29, "Ru 4d": 21, "the rest": 6}, "states_at_the_fermi_level_per_eV_per_atom_of_its_element": {"Ni 3d": 1.0, "Ru 4d": 1.49, "Rh 4d": 1.04}}, "ground_state": {"method": "r²SCAN", "program": "our DFT code", "energy_above_hull_meV_per_atom": 66, "magnetic_order": "ferromagnetic"}, "notes_on_the_results": {"notes": ["Within 1.5 eV of the Fermi level the density of states, per eV and atom and averaged over about 0.1 eV, is highest (1.84) at the lower end of that range. Within 1.5 eV of the Fermi level it is lowest (0.34) at the upper end of that range."]}, "run_times": {"this_property": ["Our DFT code, r²SCAN single point with density of states (12 atoms, 9×9×9 k-mesh, 16×16×16 k-mesh for the density of states, spin-polarised): 3.4 min on 16 vCPUs (Intel Xeon)."]}}